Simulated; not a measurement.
{"formula": "MgScGaCl6", "space_group": "P-31c", "property": "effective masses", "method": {"name": "r²SCAN+rVV10 without spin–orbit coupling or phonons, as the bare bands' conductivity masses, averaged over each edge's carriers at 300 K", "program": "The DFT code and BoltzTraP2 26.3.1"}, "notes": ["A carrier's mass is the harmonic mean over directions.", "The distance to the next band is the least at one k-point, among the states within 0.1 eV of the edge.", "The remaining notes are on the crystal's structure and ground state.", "The gap of a halide in r²SCAN+rVV10 is typically 25 to 35% too narrow, by our tests."], "caution": "Some of these results are doubtful; see the notes after them.", "structure": {"cell": {"a": 6.466, "c": 12.703}, "sites": [["Mg", "2c", "1/3", "2/3", 0.25], ["Sc", "2d", "2/3", "1/3", 0.25], ["Ga", "2b", 0, 0, 0], ["Cl", "12i", 0.0007, 0.3699, 0.6379]], "relaxed_in": "r²SCAN+rVV10", "starting_structure": "a calculated one from the Alexandria database"}, "values": {"electron_mass_mₑ": 3.2, "electron_masses_by_direction_mₑ": {"in the ab plane": 3.5, "along c": 2.6}, "electron_density_of_states_mass_mₑ": 5.3, "effective_density_of_conduction_states_at_300_K_per_cm3": 3.1e+20, "conduction_bottom_at": "M", "distance_to_the_next_conduction_band_eV": 0.0, "hole_mass_mₑ": 0.88, "hole_masses_by_direction_mₑ": {"in the ab plane": 1.0, "along c": 0.68}, "hole_density_of_states_mass_mₑ": 0.86, "effective_density_of_valence_states_at_300_K_per_cm3": 2e+19, "valence_top_at": "Γ", "distance_to_the_next_valence_band_eV": 0.57}, "ground_state": {"method": "r²SCAN+rVV10", "program": "dft", "energy_above_hull_meV_per_atom": 49, "magnetic_order": "none"}, "notes_on_the_results": {"on_the_method": {"known_error": "We have no test on bands as narrow as its electrons', whose masses depend strongly on the functional, and whose real carriers often hop as small polarons, while in our tests the holes' masses of nine semiconductors were 13% off HSE06's."}}, "run_times": {"this_property": ["r²SCAN+rVV10 single point with band energies, 5 runs (18 atoms, 32 k-points): from 8 s (bands at 24 k-points) to 1.8 min (bands at 320 k-points) on 16 vCPUs (Intel Xeon), summing to 3.2 min.", "BoltzTraP2, band interpolation and Boltzmann transport (18 atoms, 8 bands, 243 irreducible k-points): 4 s on 4 vCPUs (AMD EPYC).", "Together these used 52 vCPU-minutes."]}}